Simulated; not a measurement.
{"formula": "AgCu2SbS4", "space_group": "I-42m", "property": "point defect", "of": {"defect": "Ag on Cu's site"}, "method": {"name": "r²SCAN supercell at one k-point, searched from several starting structures in PBEsol, corrected for its size, and set against HSE06's band edges", "program": "VASP 6.6.1, with our DFT code for the band edges and the permittivity, and pydefect 0.10.1 for the correction", "known_error": "This sort of defect wasn't checked systematically, but donors' levels deeper than 0.1 eV were 0.4 eV from measured ones on average, and anion vacancies' 0.6 eV; formation energies were 0.5 eV off for Schottky and Frenkel pairs, nearly all in halides, and a like calculation of neutral oxygen vacancies was 0.8 eV off; those tests had no host whose gap r²SCAN closes."}, "notes": ["Charges from +2 to −2 were calculated, in a supercell of 48 atoms whose images lie 10.3 Å apart. There, at one mean-value k-point, away from Γ, VASP relaxed 15 defect structures with PBEsol, and then, with r²SCAN, the best at each charge that the defect held. A relaxation stops, often at its first step in the second functional, once it is predicted to gain under 4 meV more in the first or 8 meV in the second, and that gain is counted. One that runs out of steps may have up to 50 meV left. The size correction (after Kumagai and Oba) uses a static permittivity of 14.9 to 19.5 by axis, from our DFT code's perturbation theory with r²SCAN. That functional gives this crystal next to no gap, so the permittivity is a rough one, from a coarse k-mesh that avoids the points of high symmetry.", "Where Ag has a partly filled d or f shell, its levels are less sure, since r²SCAN misplaces such a shell.", "An electron that might trap itself beside it wasn't sought. Only the nearest neighbours are listed, so longer bonds may be left out.", "The values leave out spin–orbit coupling.", "The remaining notes are on the crystal's structure and ground state.", "r²SCAN puts Cu's and Ag's filled d levels too high, so such a compound's gap is typically 0.6 to 1.1 eV too narrow, and can close."], "caution": "Some of these results are doubtful; see the notes after them.", "structure": {"cell": {"a": 5.579, "c": 10.71}, "sites": [["Ag", "2a", 0, 0, 0], ["Cu", "4d", 0, 0.5, 0.25], ["Sb", "2b", 0, 0, 0.5], ["S", "8i", 0.2402, 0.2402, 0.3603]], "relaxed_in": "r²SCAN", "starting_structure": "a calculated one from the Alexandria database"}, "values": {"host_band_gap_eV": 0.71, "stable_charges": [0], "transition_levels": [], "formation_energy_with_fermi_level_at_valence_band_top_eV": {"0": 0.05}, "formation_energy_with_fermi_level_in_mid_gap_eV": 0.05, "growth_for_these_energies": {"favours_the_defect": "most", "chemical_potentials_from_elements_at_0_K_eV": {"Ag": -0.22, "Cu": -0.57}, "in_equilibrium_with": ["the phases into which the crystal would decompose, in its place", "solid AgS₂ (structure by analogy)", "solid Ag₃SbS₃ from the Materials Project", "solid Cu₉Sb₄S₁₂ (structure by analogy)", "solid CuS from our own calculations"]}}, "ground_state": {"method": "r²SCAN", "program": "our DFT code", "energy_above_hull_meV_per_atom": 18, "magnetic_order": "none"}, "notes_on_the_results": {"notes": ["Aligned by the mean electrostatic potential, HSE06's valence-band top lies 0.56 eV below r²SCAN's, and its conduction-band bottom 0.14 eV above r²SCAN's, whose gap is 0.00 eV with the supercell's settings. Since its bands meet or nearly do, r²SCAN's edges needn't be the same states as HSE06's, so whatever rests on them is rough. Unless it is said below, a deep level stays put while those edges move, so its depth changes by that edge's shift.", "The defect is neutral at every Fermi level, with no level in the gap.", "At a charge of 0, it has 4 S at 2.53 Å, where Cu had 4 S at 2.30 Å.", "These energies put the crystal 18 meV per atom above its competing phases of other formulas, which is within the functional's error, so it is taken as level with them, which narrows the chemical potentials' range or fixes them."]}, "run_times": {"this_property": ["Our DFT code, r²SCAN single point (8 atoms, 75 k-points): 9 s on 4 vCPUs (AMD EPYC).", "Our DFT code, HSE06 single point with band energies, 2 runs (8 atoms, 5×5×5 k-mesh): 37 s (bands at 2 k-points) and 1.8 min (bands at 3 k-points) on 16 vCPUs (AMD EPYC).", "Our DFT code, HSE06 single point (8 atoms, 5×5×5 k-mesh): 39 s on 16 vCPUs (AMD EPYC).", "Our DFT code, r²SCAN single point with band energies (8 atoms, 147 k-points, bands at 4 k-points): 6 s on 4 vCPUs (AMD EPYC 9R45).", "Our DFT code, r²SCAN DFPT permittivity and Born charges with their ground state (8 atoms, 75 k-points): 9.4 min on 4 vCPUs (Intel Xeon 6975P-C).", "Our DFT code, r²SCAN DFPT Γ-point phonons with their ground state (8 atoms, 75 k-points): 47 min on 4 vCPUs (Intel Xeon Platinum 8259CL).", "pydefect, finite-size charge corrections, 12 runs: 2 s each on 4 vCPUs, summing to 24 s.", "Its runs, timed or not, include those on the perfect crystal, and any on an element, but not those behind its hull of competing phases."]}}